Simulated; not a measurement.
{"formula": "CaH2P2O7", "space_group": "C2/c", "property": "relaxed structure and formation energy", "method": {"name": "r²SCAN", "program": "dft", "known_error": "On oxides and halides in our tests, it missed measured formation enthalpies by 0.07 eV per atom and volumes by 1% on average. Its competing phases and elements may have used any of our builds. Put on one zero, their energies agreed within 0.13 meV per atom in nine of ten, but about one magnetic run in fifty ended in another state."}, "notes": ["A learned potential took the relaxation's first steps, and DFT finished it. No distortion of lower symmetry was looked for, except any that an order of spins or orbitals brings, so the crystal may be unstable against one.", "The hull is built from a list of measured and predicted phases of these elements, in the same method. Most of those were relaxed by a learned potential and then loosely by DFT, which in a few left the potential's cell as it was.", "A label such as O1 counts that element's sites, in the structure's order.", "The formation energy is relative to fcc Ca, H₂ molecules, black P (measured enthalpies usually start from red P or else from white P, which lies higher) and O₂ molecules.", "Our list of phases has no other structure of this formula, so none was compared.", "The gap in r²SCAN is typically 20 to 30% too narrow, by our tests."], "structure": {"cell": {"a": 7.355, "b": 8.094, "c": 9.81, "beta": 100.97}, "sites": [["Ca", "4a", 0, 0, 0], ["H", "8f", 0.2138, 0.293, 0.1509], ["P", "8f", 0.1643, 0.3849, 0.6907], ["O", "4e", 0, 0.5252, 0.25], ["O", "8f", 0.0918, 0.24, 0.6049], ["O", "8f", 0.1949, 0.1728, 0.174], ["O", "8f", 0.2433, 0.0206, 0.8755]], "relaxed_in": "r²SCAN", "before_relaxation": {"source": "a calculated one from the Materials Project", "space_group": "C2/c", "cell": {"a": 7.495, "b": 8.136, "c": 9.902, "beta": 100.72}, "sites": [["Ca", "4a", 0, 0, 0], ["H", "8f", 0.2135, 0.2927, 0.1519], ["P", "8f", 0.1628, 0.386, 0.6904], ["O", "4e", 0, 0.5238, 0.25], ["O", "8f", 0.0915, 0.2404, 0.6049], ["O", "8f", 0.1969, 0.1707, 0.1749], ["O", "8f", 0.2474, 0.0227, 0.8768]]}}, "values": {"formation_energy_eV_per_atom": -2.329, "energy_above_hull_meV_per_atom": 0, "cohesive_energy_eV_per_atom": 5.11, "band_gap_eV": 6.53, "gap_is_direct": false, "least_direct_gap_eV": 6.55, "density_g_per_cm3": 2.5, "volume_Å3_per_atom": 11.94, "magnetic_order": "none", "dimensions_of_bonding": 3, "is_polar": false, "nearest_neighbours_Å": {"H–O": 1.01, "P–O": 1.48, "Ca–O": 2.24}, "neighbours": {"Ca": "6 O (2 at 2.24, 2 at 2.36 and 2 at 2.45 Å) [CaO₆ octahedron, angles 84 to 96°]", "H": "1 O at 1.01 Å, facing 1 O at 1.57 Å (O–H···O 176°)", "P": "4 O at 1.48 to 1.61 Å", "O1": "2 P at 1.61 Å (126° apart)", "O2 and O4": "1 P at 1.48 to 1.50 Å and 1 Ca at 2.24 to 2.36 Å", "O3": "1 H at 1.01 Å, 1 P at 1.59 Å and 1 Ca at 2.45 Å"}, "lowest_mixture_of_other_formulas": [{"formula": "CaH4P2O8", "space_group": "P-1", "share_of_atoms": 0.625, "formation_energy_eV_per_atom": -2.08, "structure_is_from": "the Materials Project"}, {"formula": "CaP2O6", "space_group": "Cc", "share_of_atoms": 0.375, "formation_energy_eV_per_atom": -2.721}], "energy_above_that_mixture_meV_per_atom": -8}, "notes_on_the_results": {"notes": ["Through its 6 O, Ca shares corners with 6 P. Through its 4 O, P shares corners with 3 Ca and 1 P (P–O–P 126°).", "The relaxed crystal is itself among the listed phases, one from the Materials Project, and the Materials Project or the COD lists a sample in its space group.", "No moments survive from a start with parallel spins.", "The band gap is indirect, from the zone-boundary point k = (0.5, 0.5, 0) to Γ. The least direct gap lies at Γ. Here k is in the reciprocal axes of the conventional cell."]}, "run_times": {"relaxation_and_ground_state": ["r²SCAN single point (24 atoms, 30 k-points, spin-polarised): 10 s on 4 vCPUs (AMD EPYC).", "r²SCAN single point (24 atoms, 120 k-points): 6 s on 16 vCPUs (AMD EPYC).", "r²SCAN relaxation (24 atoms, 30 k-points, 7 steps): 7 s on 16 vCPUs (AMD EPYC).", "r²SCAN single point with band energies, 2 runs (24 atoms, 30 k-points): 5 s (bands at 27 k-points) and 9 s (bands at 78 k-points) on 16 vCPUs (AMD EPYC).", "Together these used 7.9 vCPU-minutes."]}}